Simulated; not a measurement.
{"formula": "Ba2BiMnS5", "space_group": "Cmc2_1", "property": "refractive index and optical absorption", "method": {"name": "r²SCAN+rVV10 by independent particles, moved to HSE06's gap, without excitons, local fields, phonons or spin–orbit coupling", "program": "dft", "known_error": "We have no test on magnets, and in our tests on 54 other crystals with direct gaps over 1.2 eV, it missed the refractive index measured below the gap by 3% on average."}, "notes": ["HSE06 can hold up moments and open a false gap in a compound that is really a metal, as many with one d electron or a mixed valence are.", "The onsets share the error of HSE06's gap. In our tests on 44 magnetic insulators of 3d metals, HSE06 missed the measured gap, mostly an edge of absorption, by 0.7 eV on average, and was usually too wide.", "The remaining notes are on the crystal's structure and ground state.", "Without spin–orbit coupling, the gap in r²SCAN+rVV10 of a compound of Pb, Bi or Po can be far wider than the real one, as it is in PbTe and Bi₂Te₃.", "r²SCAN+rVV10 can choose the wrong magnetic order, or give one to a crystal that really has none."], "caution": "Some of these results are doubtful; see the notes after them.", "structure": {"cell": {"a": 4.206, "b": 17.775, "c": 12.738}, "sites": [["Ba", "4a", 0, 0.1173, 0], ["Ba", "4a", 0, 0.1327, 0.3562], ["Bi", "4a", 0, 0.1993, 0.6603], ["Mn", "4a", 0, 0.4523, 0.2642], ["S", "4a", 0, 0.0198, 0.6947], ["S", "4a", 0, 0.2971, 0.0168], ["S", "4a", 0, 0.3232, 0.3167], ["S", "4a", 0, 0.3437, 0.6764], ["S", "4a", 0, 0.4932, 0.9206]], "relaxed_in": "r²SCAN+rVV10", "starting_structure": "a calculated one from the Alexandria database"}, "values": {"refractive_index_at_long_wavelengths": 2.9, "electronic_permittivity": 8.43, "refractive_index_at_589_nm": 2.56, "refractive_index_at_589_nm_by_polarisation": {"along a": 2.62, "along b": 2.46, "along c": 2.61}, "birefringence_at_long_wavelengths": 0.38, "birefringence_at_589_nm": 0.167, "abbe_number": null, "onset_of_direct_absorption_at_1_per_μm_eV": 0.8, "onset_above_band_gap_eV": 0.18, "onset_of_direct_absorption_at_10_per_μm_eV": 0.89, "direct_absorption_at_589_nm_per_μm": 11, "efficiency_of_an_ideal_solar_cell_0.5_μm_thick_by_direct_absorption_percent": 17.6}, "ground_state": {"method": "r²SCAN+rVV10", "program": "dft", "energy_above_hull_meV_per_atom": 43, "magnetic_order": "antiferromagnetic"}, "notes_on_the_results": {"notes": ["Every transition is moved up by 0.54 eV, which makes the least direct gap 0.79 eV, as in HSE06. The band gap in HSE06 is 0.63 eV, and without phonons nothing is absorbed between the two.", "The transition across r²SCAN+rVV10's least direct gap is weak: its Kane energy 2|p|²/m is 0.01 eV, as a mean over polarisations (0.02 along a, 0.00 along b and 0.02 along c). The first transition at that point whose mean Kane energy is 1 eV or more lies 2.89 eV higher. But absorption is strong just above that gap, so the transition across the least direct gap doesn't describe the edge.", "The polarisations' onsets lie close together: their spread, from where one reaches 1 per μm to where all do, is 0.05 eV.", "Up to 8 eV, the mean ε₂, smoothed, has peaks of 5.4 at 0.9 eV, 2.3 at 2.1 eV, 11 at 4.5 eV and 6.5 at 7.0 eV.", "Light of 589 nm lies above the direct gap, so the index there is the real part of a complex one, which we haven't tested and which can change fast with the wavelength. The mean index doesn't rise from 656 nm to 486, where it is 2.66 and 2.60, so it has no Abbe number.", "Sunlight (AM1.5G) offers 61.4 mA/cm² above the band gap of 0.63 eV, of which a film 500 nm thick on a mirror, with no reflection at its front, absorbs 54.1 by direct transitions. With only the radiative loss of a perfect absorber with that gap, a film's efficiency would be 17.6%. That is as uncertain as the absorption near the edge.", "The shift exceeds the gap that it corrects, so the strength of the absorption near the edge is uncertain. Where that absorption is strong, the index is uncertain too, even at long wavelengths. In a magnet one shift for all transitions is crude, and those within an ion's own shell, which colour many such crystals, are missing. If p, d or f levels of Bi form a band edge, spin–orbit coupling mixes them, which can brighten a weak or forbidden transition, though not one that parity forbids.", "The order of its spins splits polarisations that the given structure makes alike, so the spread of the onsets is unsure, and the birefringence may owe something to that order.", "The remaining notes are on the crystal's structure and ground state.", "Against the structure on which the magnetic orders were first compared, the lowest one's relaxation shifts atoms by up to 0.09 Å.", "The ground state's band edges weren't searched for again with spin–orbit coupling, so its gap with that may be too wide."]}, "run_times": {"this_property": ["HSE06 single point with band energies, 2 runs (36 atoms, 6 k-points, spin-polarised): 2.9 min (bands at 8 k-points) and 4.6 min (bands at 9 k-points) on 32 vCPUs (AMD EPYC).", "PBEsol+U single point, 2 runs (36 atoms, 4 k-points, spin-polarised): 17 to 29 s each on 4 vCPUs (AMD EPYC).", "PBEsol+U search for the lowest filling of the orbitals (36 atoms, 4 k-points, spin-polarised, light settings): 1.8 min on 4 vCPUs (AMD EPYC).", "HSE06 single point with band energies (36 atoms, 6 k-points, bands at 8 k-points, spin-polarised): 18 min on 32 vCPUs (AMD EPYC).", "r²SCAN+rVV10 single point with independent-particle optics (36 atoms, 96 k-points, 230 empty bands, spin-polarised): 2.1 h on 32 vCPUs (AMD EPYC).", "r²SCAN+rVV10 single point with independent-particle optics (36 atoms, 96 k-points, 1 k-point for the optics, 105 empty bands, spin-polarised): 6.1 min on 16 vCPUs (AMD EPYC).", "Together these used 81 vCPU-hours."]}}